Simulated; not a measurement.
{"formula": "Mn2PtO6", "space_group": "P321", "property": "refractive index and optical absorption", "method": {"name": "r²SCAN+U by independent particles, moved to HSE06's gap, without excitons, local fields, phonons or spin–orbit coupling", "program": "dft", "known_error": "We have no test on magnets, and in our tests on 54 other crystals with direct gaps over 1.2 eV, it missed the refractive index measured below the gap by 3% on average."}, "notes": ["The onsets share the error of HSE06's gap. In our tests on 44 magnetic insulators of 3d metals, HSE06 missed the measured gap, mostly an edge of absorption, by 0.7 eV on average, and was usually too wide.", "The remaining notes are on the crystal's structure and ground state.", "In our tests on oxides, the gap in r²SCAN with a U missed measured ones by 0.5 eV on average, and was about as often too wide as too narrow.", "r²SCAN+U can choose the wrong magnetic order, or give one to a crystal that really has none."], "caution": "Some of these results are doubtful; see the notes after them.", "structure": {"cell": {"a": 8.405, "c": 4.26}, "sites": [["Mn", "3e", 0.3487, 0, 0], ["Mn", "3f", 0.6822, 0, 0.5], ["Pt", "1a", 0, 0, 0], ["Pt", "2d", "1/3", "2/3", 0.492], ["O", "6g", 0.1064, 0.231, 0.2404], ["O", "6g", 0.1029, 0.5662, 0.2469], ["O", "6g", 0.2198, 0.7836, 0.738]], "relaxed_in": "r²SCAN+U (U = 1.7 eV on Mn)", "starting_structure": "a calculated one from the Alexandria database"}, "values": {"refractive_index_at_long_wavelengths": 3.12, "electronic_permittivity": 9.75, "refractive_index_at_589_nm": 4.0, "refractive_index_at_589_nm_by_polarisation": {"across c": 4.07, "along c": 3.87}, "birefringence_at_long_wavelengths": 0.082, "birefringence_at_589_nm": 0.203, "abbe_number": null, "onset_of_direct_absorption_at_1_per_μm_eV": 1.75, "onset_above_band_gap_eV": 0.04, "onset_of_direct_absorption_at_10_per_μm_eV": 2.03, "direct_absorption_at_589_nm_per_μm": 17, "efficiency_of_an_ideal_solar_cell_0.5_μm_thick_by_direct_absorption_percent": 27.3}, "ground_state": {"method": "r²SCAN+U", "program": "dft", "energy_above_hull_meV_per_atom": 69, "magnetic_order": "ferrimagnetic"}, "notes_on_the_results": {"notes": ["Every transition is moved up by 1.02 eV, which makes the least direct gap 1.75 eV, as in HSE06. The band gap in HSE06 is 1.70 eV, and without phonons nothing is absorbed between the two.", "The transition across r²SCAN+U's least direct gap, at M, is weak: its Kane energy 2|p|²/m is 0.13 eV, as a mean over polarisations (0.06 across c and 0.27 along c). The first transition at that point whose mean Kane energy is 1 eV or more lies 2.84 eV higher.", "The polarisations' onsets lie close together: their spread, from where one reaches 1 per μm to where all do, is 0.01 eV.", "Up to 9 eV, the mean ε₂, smoothed by 0.1 eV, has peaks of 10 at 2.4 eV and 10 at 5.5 eV.", "Light of 589 nm lies above the direct gap, so the index there is the real part of a complex one, which we haven't tested and which can change fast with the wavelength. The mean index doesn't rise from 656 nm to 486, where it is 3.86 and 3.27, so it has no Abbe number.", "Sunlight (AM1.5G) offers 22.3 mA/cm² above the band gap of 1.70 eV, of which a film 500 nm thick on a mirror, with no reflection at its front, absorbs 21.1. With only the radiative loss of a perfect absorber with that gap, a film's efficiency would be 27.3%. That is as uncertain as the absorption near the edge.", "The shift exceeds the gap that it corrects, so the strength of the absorption near the edge is uncertain. Where that absorption is strong, the index is uncertain too, even at long wavelengths. In a magnet one shift for all transitions is crude, and those within an ion's own shell, which colour many such crystals, are missing. If p, d or f levels of Pt form a band edge, spin–orbit coupling mixes them, which can brighten a weak or forbidden transition, though not one that parity forbids.", "The remaining notes are on the crystal's structure and ground state.", "Its opposed Mn moments are equal, as in an antiferromagnet, and it counts as ferrimagnetic only because no symmetry relates their sites."]}, "run_times": {"this_property": ["HSE06 single point with band energies (27 atoms, 36 k-points, bands at 5 k-points, spin-polarised): 1.9 min on 16 vCPUs (AMD EPYC).", "r²SCAN+U single point with independent-particle optics (27 atoms, 360 k-points, 236 bands, k·p interpolation between the k-points, spin-polarised): 2.7 min on 16 vCPUs (AMD EPYC).", "r²SCAN+U single point with independent-particle optics (27 atoms, 360 k-points, 1 k-point for the optics, 78 empty bands, spin-polarised): 2.2 min on 16 vCPUs (AMD EPYC).", "Together these used 1.8 vCPU-hours."]}}